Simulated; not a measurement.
{"formula": "ScNi6Zn6", "space_group": "Immm", "property": "optical response and colour of a metal", "method": {"name": "r²SCAN", "program": "dft", "known_error": "In our tests on 21 metals, its reflectance near 633 nm missed the measured one by 4 percentage points in the median, but by 19 to 28 in copper, TiN and AuAl₂, and in an earlier test by 38 in VN."}, "notes": ["The spectrum is that of independent particles, without local fields or spin–orbit coupling. The free electrons' damping isn't calculated, but taken as 0.1 eV. The transitions between bands are smeared by 0.1 eV, and their lifetimes, which would smooth peaks and dips, are left out.", "A reflectance is a flat surface's at normal incidence, and the colour is that of its mirror reflection in daylight. They and ε are means over polarisations. The film is free-standing and has that mean ε, and the sunlight is AM1.5G. The sphere is far smaller than the wavelength, and a value for a range is a mean over photon energy.", "The lowest plasmon is taken as the first energy at which ε₁ rises through zero with an ε₂ under 2, or under 5 if that zero is sharp. The strongest peak of energy loss can lie far higher. Over 8 eV ε₁ often grazes zero, so the plasmon can be many eV wide, and another zero could have counted. Its energy hasn't been tested against measurement."], "structure": {"cell": {"a": 4.859, "b": 8.117, "c": 8.429}, "sites": [["Sc", "2a", 0, 0, 0], ["Ni", "4h", 0, 0.2701, 0.5], ["Ni", "8k", 0.25, 0.25, 0.25], ["Zn", "4g", 0, 0.3369, 0], ["Zn", "4i", 0, 0, 0.3475], ["Zn", "4j", 0.5, 0, 0.1941]], "relaxed_in": "r²SCAN", "starting_structure": "a calculated one from the Alexandria database"}, "values": {"unscreened_plasma_energy_of_free_electrons_eV": 4.09, "least_unscreened_plasma_energy_over_polarisations_eV": 2.98, "polarisation_of_plasmon_and_onset": "along b", "lowest_plasmon_eV": 13.61, "interband_onset_eV": null, "reflectance_percent": {"450 nm": 54, "550 nm": 59, "633 nm": 66, "650 nm": 67}, "permittivity_at_633_nm": {"ε1": -11, "ε2": 17}, "interband_ε2": {"0.5 eV": 91, "0.75 eV": 49, "1 eV": 46, "1.25 eV": 40, "1.5 eV": 28, "2 eV": 16, "3 eV": 12, "5 eV": 5.7}, "plasmonic_quality_−ε1/ε2_at_633_nm": 0.62, "colour_CIELAB": {"L*": 82, "a*": 4, "b*": 6, "C*": 8}, "sunlight_absorbed_by_an_opaque_piece_percent": 33, "daylight_through_a_10_nm_film_percent": 29, "width_of_hyperbolic_range_eV": 0.0, "absorption_of_a_small_sphere_in_water_um2_per_um3": {"400 to 700 nm": 18, "700 to 1350 nm": 3.7}, "mean_interband_ε2_from_800_to_2500_nm": 47}, "ground_state": {"method": "r²SCAN", "program": "dft", "energy_above_hull_meV_per_atom": 41, "magnetic_order": "none"}, "notes_on_the_results": {"notes": ["The free electrons' plasma energy is 4.09 eV (3.0 along a, 5.5 along b and 3.3 along c). The plasmon is given for light polarised along b, where the crystal conducts best. With the transitions between bands, the lowest plasmon lies at 13.61 eV, where that polarisation's ε₁ rises through zero and ε₂, with the free electrons' part, is 1.2.", "For light polarised along b, the ε₂ of the transitions between bands is already over 1 at 0.3 eV, the lowest energy that is looked at, so no onset is given. A clear window, in which it stays under 1 just above the plasmon, is looked for only where the plasmon lies under 5 eV.", "At 633 nm, depending on the polarisation, it reflects 64% along a, 68% along b and 67% along c, a contrast of 4 points.", "The absorption of a small sphere of it in water has no strong, clear peak between 0.5 and 5 eV, but rises to 97 μm² per μm³ by 5 eV. The sphere's plasmon needs ε₁ near −3.5 and a small ε₂."]}, "run_times": {"this_property": ["r²SCAN single point with independent-particle optics (13 atoms, 360 k-points, 185 bands, k·p interpolation between the k-points): 1.8 min on 4 vCPUs (AMD EPYC)."]}}